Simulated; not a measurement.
{"reaction": "GaCl2(acac) → GaCl(acac) + Cl", "what": "Loss of Cl from (acetylacetonato)dichlorogallium as a radical, in the gas", "ligands": {"acac": "acetylacetonato"}, "about": "Each species is calculated as one uncharged molecule in vacuum, in its lowest form found, whatever its form in a real solid, liquid or vapour. Molecules are chosen to fill series, and some have never been made.", "series": ["Loss of Cl from MCl2(acac) as a radical, in the gas", "Loss of Cl from GaCl2Z as a radical, in the gas"], "method": {"program": "The DFT code, in Gaussian basis sets, with all electrons and scalar relativity (X2C).", "structures": "Shapes, conformers and spins were searched with the learned potential OrbMol-v2. The lowest few of each spin were then relaxed in PBE0-D3(BJ), which also gave the harmonic vibrations. That used x2c-TZVPPall on C and H, and the energies' basis on other atoms.", "energies": "Single points on those structures, each with a search for lower electronic states, in x2c-TZVPPall (quadruple zeta from K on) with added diffuse functions, and with no counterpoise correction. Open shells are unrestricted, and so is a singlet where that lowers it. Each species has the spin that is lowest in ωB97M-V, which is the main method. ωB97M(2) is a double hybrid.", "CCSD(T)": "On restricted Hartree–Fock orbitals, in x2c-TZVPPall, plus MP2's change on going to x2c-QZVPPall with added diffuse functions. Hf to Hg instead have cc-pwCVTZ-PP and cc-pwCVQZ-PP, with core potentials. The valence is correlated, with any shells just under it, and the rest is frozen. It isn't extrapolated to a complete basis.", "thermal_terms": "An ideal gas at 1 bar, of rigid rotors with PBE0-D3(BJ)'s unscaled harmonic vibrations. The entropy of modes under about 100 cm⁻¹ is damped by Grimme's formula. Only one conformer counts, so entropies and free energies of floppy molecules are rough. All the methods share these terms, and the spin–orbit shift.", "charges_and_bond_orders": "Intrinsic charges and spin populations come from the DFT code's own form of intrinsic atomic orbitals, and bond orders are Wiberg–Mayer indices in similar orbitals.", "spin_orbit_coupling": "Only degenerate radicals' first-order lowering is counted, from their PBE0 orbitals, or for a free atom from the DFT code's built-in PBE atom."}, "check_against_measurements": "This reaction counts as unchecked, as the check had too few cases like it. On 36 measured main-group bond enthalpies (nearly all to H, halogens or alkyls, and none of them to Ga or In), ωB97M-V is off by a mean of 10 kJ/mol (3.1%), and passes the marks that were set beforehand.", "check_of_the_search": "Of 139 random reactions that were searched again, with 2.5 times the effort and other random starts, 0 of 263 species and 2 of 32 saddles came out over 4 kJ/mol lower. The largest fall in a barrier was 41 kJ/mol (13%). The reaction enthalpies moved by a mean of 0.1 kJ/mol (0.04%). That leaves out 1 whose repeat hadn't ended.", "products_less_reactants": {"enthalpy_at_298_K_kJ_per_mol": {"ωB97M-V": 438.6, "PBE0-D3(BJ)": 432.9, "r²SCAN-D4": 432.6, "ωB97M(2)": 439.7, "CCSD(T)": 440.2}, "agreement": "The 5 values agree on its sign. They span 8 kJ/mol, or 2% of ωB97M-V's.", "its_parts_kJ_per_mol": {"ωB97M-V electronic energy": 445.4, "spin–orbit shift": -3.7, "PBE0-D3(BJ) zero-point energy": -5.5, "heating to 298 K": 2.3}, "PBE0-D3(BJ)_entropy_at_298_K_J_per_mol_K": 146, "ωB97M-V_Gibbs_energy_at_1_bar_kJ_per_mol": {"298 K": 395, "500 K": 365, "700 K": 335}, "D3(BJ)_dispersion's_part_of_PBE0's_value_kJ_per_mol": 7.1}, "the_broken_bond_in_PBE0-D3(BJ)": {"ligand": "Cl", "distances_Å": {"Ga–Cl": 2.13}, "bond_order": 0.93, "relaxed_force_constant_N_per_m": 237, "ligand's_intrinsic_charge_e": -0.34, "ligand's_Bader_charge_e": -0.6, "electronic_energy_to_part_the_unrelaxed_fragments_kJ_per_mol": 445, "their_relaxation_afterwards_kJ_per_mol": {"the rest": -6, "the ligand": 0}}, "ceilings_on_the_rate": {"method": "A rough ceiling, as no path was searched: the equilibrium constant, times the rate at which the two products would rejoin if every collision of hard spheres 5 Å across did so, and at most kT/h. A barrier to rejoining, a change of spin or the need to line up makes the real rate lower, perhaps by powers of ten. It's the forward rate alone, in the high-pressure limit, so a small molecule at a reactor's pressure can be far slower, and a surface far faster. The rates aren't checked against measurements, and an error of 10 kJ/mol changes one 8-fold at 300 °C. The methods share their entropies, whose error can be tenfold too, and isn't in the spread.", "200 °C": {"log10_of_the_rate_per_s": {"ωB97M-V": -30.9, "PBE0-D3(BJ)": -30.3, "r²SCAN-D4": -30.2, "ωB97M(2)": -31.0, "CCSD(T)": -31.1}, "spread_across_methods_in_powers_of_ten": 0.8, "in_ωB97M-V": {"set_by": "the products' parting", "ΔH_kJ_per_mol": 439, "log10_of_the_prefactor_of_exp(−ΔH/RT)_per_s": 17.5}}, "300 °C": {"log10_of_the_rate_per_s": {"ωB97M-V": -22.5, "PBE0-D3(BJ)": -21.9, "r²SCAN-D4": -21.9, "ωB97M(2)": -22.6, "CCSD(T)": -22.6}, "spread_across_methods_in_powers_of_ten": 0.7, "in_ωB97M-V": {"set_by": "the products' parting", "ΔH_kJ_per_mol": 439, "log10_of_the_prefactor_of_exp(−ΔH/RT)_per_s": 17.5}}, "400 °C": {"log10_of_the_rate_per_s": {"ωB97M-V": -16.5, "PBE0-D3(BJ)": -16.1, "r²SCAN-D4": -16.1, "ωB97M(2)": -16.6, "CCSD(T)": -16.7}, "spread_across_methods_in_powers_of_ten": 0.6, "in_ωB97M-V": {"set_by": "the products' parting", "ΔH_kJ_per_mol": 439, "log10_of_the_prefactor_of_exp(−ΔH/RT)_per_s": 17.5}}}, "species": [{"species": "GaCl2(acac)", "name": "(acetylacetonato)dichlorogallium", "formula": "C5H7Cl2GaO2", "spin": "singlet", "starts_relaxed": {"by the learned potential": 24, "by DFT, until clearly higher": 1}, "in_PBE0-D3(BJ)": {"bonds_to_the_centre": [{"ligand": "Cl", "count": 2, "distances_Å": {"Ga–Cl": 2.129}, "bond_order": 0.93, "relaxed_force_constant_N_per_m": 238, "ligand's_intrinsic_charge_e": -0.34}, {"ligand": "acac", "count": 1, "binds": "by 2 of its 2 possible donor atoms", "distances_Å": {"Ga–O": [1.886, 1.886]}, "sum_of_those_bonds'_orders": 1.02, "ligand's_intrinsic_charge_e": -0.29}], "angles_degrees": {"Cl–Ga–Cl": [120], "Cl–Ga–O": [109, 110], "O–Ga–O": [97]}, "centre's_charge_e": {"intrinsic": 0.98, "Bader": 1.81}, "dipole_moment_D": 6.73, "highest_filled_level_eV": -7.82, "orbital_gap_eV": 5.47, "zero_point_energy_kJ_per_mol": 304.9, "entropy_at_298_K_J_per_mol_K": 460, "strongest_harmonic_infrared_bands_[cm⁻¹,km/mol]": [[443, 96], [1433, 244], [1475, 90], [1588, 535], [1640, 586]], "atoms_Å": "Ga 0.000 0.000 0.000; Cl 0.984 -0.221 -1.875; Cl 0.846 1.265 1.490; C -1.545 -3.536 1.531; C -1.514 -2.176 0.923; O -0.343 -1.700 0.741; C -2.704 -1.525 0.599; C -2.795 -0.258 0.024; C -4.129 0.332 -0.282; O -1.801 0.483 -0.283; H -1.028 -3.506 2.492; H -0.988 -4.223 0.891; H -2.558 -3.905 1.671; H -3.627 -2.044 0.807; H -4.947 -0.328 -0.007; H -4.180 0.557 -1.349; H -4.226 1.281 0.249"}}, {"species": "GaCl(acac)", "name": "(acetylacetonato)chlorogallium", "formula": "C5H7ClGaO2", "spin": "doublet", "⟨S²⟩_in_ωB97M-V": 0.752, "starts_relaxed": {"by the learned potential": 24, "by DFT, until clearly higher": 1}, "in_PBE0-D3(BJ)": {"bonds_to_the_centre": [{"ligand": "Cl", "count": 1, "distances_Å": {"Ga–Cl": 2.182}, "bond_order": 0.95, "relaxed_force_constant_N_per_m": 188, "ligand's_intrinsic_charge_e": -0.36}, {"ligand": "acac", "count": 1, "binds": "by 2 of its 2 possible donor atoms", "distances_Å": {"Ga–O": [1.931, 1.931]}, "sum_of_those_bonds'_orders": 1.05, "ligand's_intrinsic_charge_e": -0.32}], "angles_degrees": {"Cl–Ga–O": [106], "O–Ga–O": [94]}, "centre's_charge_e": {"intrinsic": 0.68, "Bader": 1.26}, "centre's_intrinsic_spin_population": 0.78, "dipole_moment_D": 5.62, "highest_filled_level_eV": -5.86, "orbital_gap_eV": 3.22, "zero_point_energy_kJ_per_mol": 299.4, "entropy_at_298_K_J_per_mol_K": 441, "strongest_harmonic_infrared_bands_[cm⁻¹,km/mol]": [[373, 74], [1424, 241], [1474, 83], [1584, 485], [1640, 574]], "atoms_Å": "Ga 0.000 0.000 0.000; Cl -0.559 0.406 2.070; C 4.194 0.111 -0.261; C 2.775 0.546 -0.419; O 1.909 -0.290 0.001; C 2.488 1.787 -0.988; C 1.207 2.302 -1.190; C 1.038 3.647 -1.817; O 0.120 1.716 -0.878; H 4.396 -0.056 0.799; H 4.899 0.839 -0.655; H 4.332 -0.847 -0.767; H 3.323 2.395 -1.301; H 0.406 3.551 -2.702; H 1.988 4.100 -2.092; H 0.511 4.298 -1.117"}}, {"species": "Cl", "name": "chlorine atom", "formula": "Cl", "smiles": "[Cl]", "spin": "doublet", "⟨S²⟩_in_ωB97M-V": 0.752}], "run_times": ["search over shapes, conformers and spins, with the learned potential OrbMol-v2, 2 runs (16 to 17 atoms): 61 to 67 s each on 4 vCPUs (AMD EPYC).", "PBE0-D3(BJ) relaxations and vibrations, in the DFT code, 2 runs (16 to 17 atoms): 293 to 303 s each on 8 vCPUs (AMD EPYC).", "single points in four functionals, with PBE0's charges and bond orders, in the DFT code, 2 runs (16 to 17 atoms): 153 to 177 s each on 8 vCPUs (AMD EPYC).", "PBE0-D3(BJ) relaxations and vibrations, in the DFT code (1 atoms): 5 s on 4 vCPUs (Intel Xeon).", "single points in four functionals, with PBE0's charges and bond orders, in the DFT code (1 atoms): 7 s on 4 vCPUs (Intel Xeon).", "CCSD(T) in a triple-zeta basis, and MP2 in a quadruple-zeta one, in the DFT code, 2 runs (16 to 17 atoms): 433 to 1,541 s each on 32 vCPUs (AMD EPYC).", "CCSD(T) in a triple-zeta basis, and MP2 in a quadruple-zeta one, in the DFT code, in which at least one calculation stopped for want of memory (16 atoms): 110 s on 16 vCPUs (AMD EPYC).", "CCSD(T) in a triple-zeta basis, and MP2 in a quadruple-zeta one, in the DFT code (1 atoms): 4 s on 4 vCPUs (AMD EPYC).", "PBE0-D3(BJ) single points of the two unrelaxed fragments, in the DFT code (16 atoms): 17 s on 4 vCPUs (AMD EPYC)."]}